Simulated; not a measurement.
{"formula": "La3Au3Bi4", "space_group": "I-43d", "property": "point defect", "of": {"defect": "La on Au's site"}, "method": {"name": "r²SCAN+rVV10 supercell at one k-point, searched from several starting structures in PBEsol, corrected for its size, and set against HSE06's band edges", "program": "VASP 6.6.1, with our DFT code for the band edges and the permittivity, and pydefect 0.10.1 for the correction"}, "notes": ["Charges from +2 to −2 were calculated, in a supercell of 60 atoms whose images lie 10.3 Å apart. There, at one mean-value k-point, away from Γ, VASP relaxed 19 defect structures with PBEsol, and then, with r²SCAN+rVV10, the best at each charge that the defect held. A relaxation stops, often at its first step in the second functional, once it is predicted to gain under 4 meV more in the first or 8 meV in the second, and that gain is counted. One that runs out of steps may have up to 50 meV left. The size correction (after Kumagai and Oba) uses a static permittivity of 34.", "The remaining notes are on the crystal's structure and ground state.", "The ground state's band edges weren't searched for again with spin–orbit coupling, so its gap with that may be too wide. The ground state's two gaps alone don't show whether spin–orbit coupling has inverted the bands.", "Without spin–orbit coupling, the gap in r²SCAN+rVV10 of a compound of Pb, Bi or Po can be far wider than the real one, as it is in PbTe and Bi₂Te₃.", "With spin–orbit coupling a gap in r²SCAN+rVV10 is usually too narrow, unless the bands are inverted, so it needn't be nearer the real one than the gap without."], "caution": "Some of these results are doubtful; see the notes after them.", "values": {"host_band_gap_eV": 0.77, "stable_charges": [2, 1, 0], "transition_levels": [{"charges": "+2/+1", "above_valence_band_eV": 0.65, "below_conduction_band_eV": 0.13}, {"charges": "+1/0", "above_valence_band_eV": 0.76, "below_conduction_band_eV": 0.01, "kind": "probably a shallow donor"}], "formation_energy_with_fermi_level_at_valence_band_top_eV": {"+2": 3.47, "+1": 4.12, "0": 4.88}, "formation_energy_with_fermi_level_in_mid_gap_eV": 4.24, "growth_for_these_energies": {"favours_the_defect": "most", "chemical_potentials_from_elements_at_0_K_eV": {"La": -1.99, "Au": -0.34}, "in_equilibrium_with": ["solid LaBi from the Materials Project", "solid LaAu₃ from our own calculations"]}, "opposite_growth": {"chemical_potentials_from_elements_at_0_K_eV": {"La": -3.12, "Au": -0.03}, "in_equilibrium_with": ["elemental Bi", "solid LaAu₆ (structure by analogy)"], "adds_to_formation_energy_eV": 1.44}, "unpaired_electrons": {"+2": 0, "+1": 1, "0": null}}, "structure": {"cell": {"a": 10.334}, "sites": [["La", "12a", 0.375, 0, 0.25], ["Au", "12b", 0.875, 0, 0.25], ["Bi", "16c", 0.0874, 0.0874, 0.0874]], "relaxed_in": "r²SCAN+rVV10", "starting_structure": "a calculated one from the Materials Project"}, "ground_state": {"method": "r²SCAN+rVV10", "program": "our DFT code", "energy_above_hull_meV_per_atom": 0, "magnetic_order": "none"}, "notes_on_the_results": {"notes": ["Aligned by the mean electrostatic potential, HSE06's valence-band top lies 0.11 eV below r²SCAN+rVV10's, and its conduction-band bottom 0.09 eV above r²SCAN+rVV10's, whose gap is 0.58 eV with the supercell's settings. These values leave out spin–orbit coupling, which narrows the ground state's gap by 0.20 eV. Unless it is said below, a deep level stays put while those edges move, so its depth changes by that edge's shift.", "At a charge of +1 and 0 the electron has a wide orbital made of the band's own states, so that electron's energy is counted from the conduction-band bottom, and moves with it from r²SCAN to HSE06.", "At a charge of +2, it has 4 Bi at 3.08 Å and 4 La at 3.35 to 3.41 Å, where Au had 4 Bi at 2.91 Å and 4 La at 3.16 Å. At a charge of +1, with one unpaired electron, it has 4 Bi at 3.08 Å and 4 La at 3.33 Å, where Au had 4 Bi at 2.91 Å and 4 La at 3.16 Å. At a charge of 0, it has 4 Bi at 3.07 to 3.10 Å and 4 La at 3.22 to 3.35 Å, where Au had 4 Bi at 2.91 Å and 4 La at 3.16 Å.", "Where La has a partly filled d or f shell, its levels are less sure, since r²SCAN misplaces such a shell. The spin isn't settled, since with two unpaired electrons the charge of 0 lies only about 0.06 eV higher than with none. Much of the conduction-band bottom lies on La, whose 4f levels r²SCAN+rVV10 misplaces, so the defect's levels are less sure than usual.", "With the Fermi level at the valence-band top, the formation energy is 5.80 eV at a charge of −1 and 6.87 eV at −2. By these runs those charges are never stable, and in a larger cell the defect may not keep them.", "The level (+1/0) is probably shallow, since nearly all of its depth is the correction for the cell's size. The charge +1 is stable by only 0.06 eV, which is within this method's error, so it may not be stable at all. Each charge's spin was chosen at a k-point that splits degenerate levels, and in PBEsol unless another came close there, so a higher one may be the true one. Only the nearest neighbours are listed, so longer bonds may be left out."], "on_the_method": {"known_error": "This sort of defect wasn't checked systematically, but donors' levels deeper than 0.1 eV were 0.4 eV from measured ones on average, and anion vacancies' 0.6 eV; formation energies were 0.5 eV off for Schottky and Frenkel pairs, nearly all in halides, and a like calculation of neutral oxygen vacancies was 0.8 eV off."}}, "run_times": {"this_property": ["Our DFT code, r²SCAN single point, 2 runs (20 atoms): 20 s (3×3×3 k-mesh) and 44 s (5×5×5 k-mesh) on 4 vCPUs (AMD EPYC).", "Our DFT code, r²SCAN single point with band energies, 2 runs (20 atoms, 4×4×4 k-mesh): 18 s (bands at 20 k-points) and 32 s (bands at 28 k-points) on 16 vCPUs (AMD EPYC).", "Our DFT code, r²SCAN single point with band energies (20 atoms, 4×4×4 k-mesh, bands at 12 k-points): 56 s on 4 vCPUs (AMD EPYC).", "Our DFT code, HSE06 single point with band energies (20 atoms, 3×3×3 k-mesh, bands at 3 k-points): 4.8 min on 16 vCPUs (AMD EPYC).", "Our DFT code, r²SCAN single point with band energies (20 atoms, 32 k-points, bands at 4 k-points): 32 s on 4 vCPUs (AMD EPYC).", "Our DFT code, r²SCAN DFPT Γ-point phonons, permittivity and Born charges with their ground state (20 atoms, 5×5×5 k-mesh, further k-points of its own for the field's response): 5.3 min on 16 vCPUs (AMD EPYC).", "pydefect, finite-size charge corrections, 18 runs: 2 to 4 s each on 4 vCPUs, summing to 42 s.", "Its runs, timed or not, include those on the perfect crystal, and any on an element, but not those behind its hull of competing phases."]}}